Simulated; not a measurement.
{"formula": "K3BiTa2O9", "space_group": "P-3m1", "property": "effective masses", "method": {"name": "r²SCAN without spin–orbit coupling or phonons, as the bare bands' conductivity masses, averaged over each edge's carriers at 300 K", "program": "The DFT code and BoltzTraP2 26.3.1", "known_error": "In our tests against HSE06 with spin–orbit coupling, r²SCAN's mean masses were 8% off for the electrons of 12 semiconductors and 13% off for the holes of nine, which were mostly too light."}, "notes": ["A carrier's mass is the harmonic mean over directions.", "The distance to the next band is the least at one k-point, among the states within 0.1 eV of the edge.", "Spin–orbit coupling on its heavy atoms can change the masses markedly.", "The remaining notes are on the crystal's structure and ground state.", "The gap in r²SCAN is typically 20 to 30% too narrow, by our tests."], "values": {"electron_mass_mₑ": 0.49, "electron_masses_by_direction_mₑ": {"in the ab plane": 0.49, "along c": 0.51}, "electron_density_of_states_mass_mₑ": 0.75, "effective_density_of_conduction_states_at_300_K_per_cm3": 1.6e+19, "conduction_bottom_at": "K", "distance_to_the_next_conduction_band_eV": 2.42, "hole_mass_mₑ": 2.0, "hole_masses_by_direction_mₑ": {"in the ab plane": 2.0, "along c": 2.0}, "hole_density_of_states_mass_mₑ": 7.7, "effective_density_of_valence_states_at_300_K_per_cm3": 5.4e+20, "valence_top_at": "A", "distance_to_the_next_valence_band_eV": 0.0}, "structure": {"cell": {"a": 5.716, "c": 7.007}, "sites": [["K", "1a", 0, 0, 0], ["K", "2d", "1/3", "2/3", 0.3346], ["Bi", "1b", 0, 0, 0.5], ["Ta", "2d", "1/3", "2/3", 0.8386], ["O", "3e", 0.5, 0, 0], ["O", "6i", 0.171, 0.829, 0.674]], "relaxed_in": "r²SCAN", "starting_structure": "a calculated one from the Alexandria database"}, "ground_state": {"method": "r²SCAN", "program": "dft", "energy_above_hull_meV_per_atom": 22, "magnetic_order": "none"}, "notes_on_the_results": {"notes": ["Three bands meet at the valence top, to within 5 meV."]}, "run_times": {"this_property": ["r²SCAN single point with band energies (15 atoms, 4×4×4 k-mesh, bands at 38 k-points): 16 s on 4 vCPUs (Intel Xeon).", "r²SCAN single point with band energies, 5 runs (15 atoms, 4×4×4 k-mesh): from 8 s to 25 s (both of those: bands at 320 k-points) on 16 vCPUs, summing to 65 s.", "BoltzTraP2, band interpolation and Boltzmann transport (15 atoms, 5 bands, 600 irreducible k-points): 17 s on 4 vCPUs (Intel Xeon).", "Together these used 20 vCPU-minutes."]}}